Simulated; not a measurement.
{"material": "amorphous Sr₀.₈Hf₀.₂O₁.₂ on GaN", "family": "amorphous insulators on GaN and silicon carbide", "design": {"channel": "GaN", "host": "Sr", "guest": "Hf", "share": 0.2, "nitrogen": 0}, "what": "one periodic stack of amorphous Sr₀.₈Hf₀.₂O₁.₂ and GaN(0001), with two interfaces", "formula": "Ga120Hf10Sr40H18N120O69", "method": "Quenched from the melt with the learned potential PET-MAD, and partly relaxed in r²SCAN with the channel's inner planes held. The barriers use this stack's line-up, HSE06 edges for the channel, and dielectric-dependent PBE0 edges for the vibrating glass. The channel is two mirrored halves, whose backs are capped with hydrogen and face each other across a gap.", "check_against_measurements": {"summary": "Barriers for holes were compared with 18 photoemission values from three groups, mostly of simple oxides on GaN. A change of insulator within one group's values was 0.63 eV off, against 1.03 eV for predicting no change, but among the metal oxides alone it was hardly better than predicting no change. Barriers for electrons failed the same check (1.6 eV off, no better than no change), and oxynitrides, the interface's own dipole and the other properties are unchecked.", "properties": {"barrier for holes": {"bar": "missed, with an error in a change of 0.63 eV, where 0.5 was allowed and predicting no change gives 1.03", "least_change_taken_as_resolved": "0.65 eV"}}, "failed": {"barrier for electrons": "an error in a change of 1.63 eV, against a bar of 0.50 and 1.60 for predicting no change"}}, "known_limit": "Against 12 measured cases on GaN and SiC, ten of this method's conduction edges were within about 0.8 eV, as often high as low. MgO's was about 3 eV too low, and that of an oxide of Al and Ti 1.5 eV too high. So a change in the barrier for electrons between insulators was no better than predicting none.", "caveats": ["By our own rule, a cell is partly crystallised if its cations' strongest Bragg peak is over half a perfect crystal's. Glassy ones have 0.15 to 0.4 of it, and some lie between.", "The hybrid's gaps of these glasses can miss those of real films by about 2 eV either way. Silica's is 9.9 eV against a measured 8.9 (Afanas'ev and Stesmans, 2000), and MgO's barriers on GaN are 2.3 eV for holes and 0.1 for electrons, against a measured 1.2 and 2.8 (Supardan and colleagues, 2019)."], "quench_ps": 13.8, "partly_crystallised": false, "strongest_bragg_peak_of_the_cations": 0.427, "barriers_ev": {"electrons": 1.823, "holes": -0.161}, "r2scan_gap_at_one_k_point_ev": 1.164, "largest_force_left_ev_angstrom": 0.114, "structure_from_learned_potential": {"lattice_angstrom": [[9.567, 5.524, 0.0], [-9.567, 5.524, 0.0], [0.0, 0.0, 50.963]], "sites_fractional": [["Ga", 0.9953, 0.498, 0.5547], ["Ga", 0.1687, 0.8321, 0.5524], ["Ga", 0.0011, 0.0006, 0.5394], ["Ga", 0.1707, 0.3332, 0.5512], ["Ga", 0.3267, 0.6635, 0.5529], ["Ga", 0.3288, 0.1583, 0.5501], ["Ga", 0.4994, 0.5033, 0.5527], ["Ga", 0.6682, 0.8331, 0.5543], ["Ga", 0.5009, 0.9995, 0.5533], ["Ga", 0.6672, 0.3371, 0.5438], ["Ga", 0.8352, 0.6731, 0.5535], ["Ga", 0.8367, 0.1712, 0.5439], ["N", 0.159, 0.662, 0.5388], ["N", 0.3365, 0.9978, 0.5379], ["N", 0.169, 0.1677, 0.536], ["N", 0.3344, 0.5003, 0.5383], ["N", 0.5015, 0.8332, 0.5398], ["N", 0.4964, 0.3317, 0.5387], ["N", 0.6669, 0.6676, 0.5393], ["N", 0.8314, 0.0008, 0.5377], ["N", 0.6679, 0.1687, 0.5378], ["N", 0.8335, 0.5051, 0.5385], ["N", 0.0007, 0.8328, 0.5371], ["N", 0.0042, 0.3366, 0.5383], ["Ga", 0.1664, 0.6661, 0.5007], ["Ga", 0.3334, 0.9986, 0.5001], ["Ga", 0.1701, 0.1702, 0.4979], ["Ga", 0.3345, 0.5016, 0.5003], ["Ga", 0.4994, 0.8323, 0.5012], ["Ga", 0.4977, 0.334, 0.4993], ["Ga", 0.6667, 0.6667, 0.5009], ["Ga", 0.8295, 0.9978, 0.4979], ["Ga", 0.6642, 0.1648, 0.4983], ["Ga", 0.8364, 0.5033, 0.4997], ["Ga", 0.0005, 0.829, 0.4987], ["Ga", 0.0033, 0.337, 0.4994], ["N", 0.0, 0.5, 0.487], ["N", 0.1667, 0.8333, 0.487], ["N", 0.0, 0.0, 0.487], ["N", 0.1667, 0.3333, 0.487], ["N", 0.3333, 0.6667, 0.487], ["N", 0.3333, 0.1667, 0.487], ["N", 0.5, 0.5, 0.487], ["N", 0.6667, 0.8333, 0.487], ["N", 0.5, 0.0, 0.487], ["N", 0.6667, 0.3333, 0.487], ["N", 0.8333, 0.6667, 0.487], ["N", 0.8333, 0.1667, 0.487], ["Ga", 0.0, 0.5, 0.4486], ["Ga", 0.1667, 0.8333, 0.4486], ["Ga", 0.0, 0.0, 0.4486], ["Ga", 0.1667, 0.3333, 0.4486], ["Ga", 0.3333, 0.6667, 0.4486], ["Ga", 0.3333, 0.1667, 0.4486], ["Ga", 0.5, 0.5, 0.4486], ["Ga", 0.6667, 0.8333, 0.4486], ["Ga", 0.5, 0.0, 0.4486], ["Ga", 0.6667, 0.3333, 0.4486], ["Ga", 0.8333, 0.6667, 0.4486], ["Ga", 0.8333, 0.1667, 0.4486], ["N", 0.1667, 0.6667, 0.4361], ["N", 0.3333, 1.0, 0.4361], ["N", 0.1667, 0.1667, 0.4361], ["N", 0.3333, 0.5, 0.4361], ["N", 0.5, 0.8333, 0.4361], ["N", 0.5, 0.3333, 0.4361], ["N", 0.6667, 0.6667, 0.4361], ["N", 0.8333, 1.0, 0.4361], ["N", 0.6667, 0.1667, 0.4361], ["N", 0.8333, 0.5, 0.4361], ["N", 0.0, 0.8333, 0.4361], ["N", 1.0, 0.3333, 0.4361], ["Ga", 0.1667, 0.6667, 0.3977], ["Ga", 0.3333, 1.0, 0.3977], ["Ga", 0.1667, 0.1667, 0.3977], ["Ga", 0.3333, 0.5, 0.3977], ["Ga", 0.5, 0.8333, 0.3977], ["Ga", 0.5, 0.3333, 0.3977], ["Ga", 0.6667, 0.6667, 0.3977], ["Ga", 0.8333, 1.0, 0.3977], ["Ga", 0.6667, 0.1667, 0.3977], ["Ga", 0.8333, 0.5, 0.3977], ["Ga", 0.0, 0.8333, 0.3977], ["Ga", 1.0, 0.3333, 0.3977], ["N", 0.0, 0.5, 0.3851], ["N", 0.1667, 0.8333, 0.3851], ["N", 0.0, 0.0, 0.3851], ["N", 0.1667, 0.3333, 0.3851], ["N", 0.3333, 0.6667, 0.3851], ["N", 0.3333, 0.1667, 0.3851], ["N", 0.5, 0.5, 0.3851], ["N", 0.6667, 0.8333, 0.3851], ["N", 0.5, 0.0, 0.3851], ["N", 0.6667, 0.3333, 0.3851], ["N", 0.8333, 0.6667, 0.3851], ["N", 0.8333, 0.1667, 0.3851], ["Ga", 0.0, 0.5, 0.3467], ["Ga", 0.1667, 0.8333, 0.3467], ["Ga", 0.0, 0.0, 0.3467], ["Ga", 0.1667, 0.3333, 0.3467], ["Ga", 0.3333, 0.6667, 0.3467], ["Ga", 0.3333, 0.1667, 0.3467], ["Ga", 0.5, 0.5, 0.3467], ["Ga", 0.6667, 0.8333, 0.3467], ["Ga", 0.5, 0.0, 0.3467], ["Ga", 0.6667, 0.3333, 0.3467], ["Ga", 0.8333, 0.6667, 0.3467], ["Ga", 0.8333, 0.1667, 0.3467], ["N", 0.1667, 0.6667, 0.3341], ["N", 0.3333, 1.0, 0.3341], ["N", 0.1667, 0.1667, 0.3341], ["N", 0.3333, 0.5, 0.3341], ["N", 0.5, 0.8333, 0.3341], ["N", 0.5, 0.3333, 0.3341], ["N", 0.6667, 0.6667, 0.3341], ["N", 0.8333, 1.0, 0.3341], ["N", 0.6667, 0.1667, 0.3341], ["N", 0.8333, 0.5, 0.3341], ["N", 0.0, 0.8333, 0.3341], ["N", 1.0, 0.3333, 0.3341], ["H", 0.3333, 1.0, 0.3141], ["H", 0.1667, 0.1667, 0.3141], ["H", 0.3333, 0.5, 0.3141], ["H", 0.5, 0.8333, 0.3141], ["H", 0.6667, 0.6667, 0.3141], ["H", 0.6667, 0.1667, 0.3141], ["H", 0.8333, 0.5, 0.3141], ["H", 0.0, 0.8333, 0.3141], ["H", 1.0, 0.3333, 0.3141], ["Ga", 0.9984, 0.4925, 0.9975], ["Ga", 0.1732, 0.8377, 0.0071], ["Ga", 0.9997, 0.0085, 0.9985], ["Ga", 0.184, 0.3391, 0.9984], ["Ga", 0.3379, 0.6769, 0.9981], ["Ga", 0.3285, 0.1506, 0.9981], ["Ga", 0.5027, 0.5012, 0.0067], ["Ga", 0.6639, 0.824, 0.9987], ["Ga", 0.5162, 0.0012, 0.9989], ["Ga", 0.6729, 0.3457, 0.9976], ["Ga", 0.8512, 0.6684, 0.9974], ["Ga", 0.8356, 0.1657, 0.0085], ["N", 0.1633, 0.6624, 0.0118], ["N", 0.3475, 0.998, 0.0139], ["N", 0.1714, 0.1673, 0.012], ["N", 0.3401, 0.5116, 0.0132], ["N", 0.505, 0.8328, 0.0131], ["N", 0.4961, 0.3272, 0.0111], ["N", 0.6789, 0.6637, 0.0121], ["N", 0.8273, 0.993, 0.0134], ["N", 0.6724, 0.178, 0.0126], ["N", 0.8401, 0.5014, 0.0124], ["N", 0.0057, 0.8425, 0.0122], ["N", 0.01, 0.3322, 0.012], ["Ga", 0.1663, 0.6641, 0.051], ["Ga", 0.3369, 0.0017, 0.0519], ["Ga", 0.1673, 0.1667, 0.0502], ["Ga", 0.3327, 0.5017, 0.0516], ["Ga", 0.5004, 0.8331, 0.0507], ["Ga", 0.4994, 0.3304, 0.0508], ["Ga", 0.6703, 0.6683, 0.0511], ["Ga", 0.8324, 0.9966, 0.0518], ["Ga", 0.6648, 0.1681, 0.0515], ["Ga", 0.8342, 0.5003, 0.0504], ["Ga", 0.9986, 0.8343, 0.0512], ["Ga", 0.0039, 0.336, 0.0513], ["N", 0.0, 0.5, 0.0635], ["N", 0.1667, 0.8333, 0.0635], ["N", 0.0, 0.0, 0.0635], ["N", 0.1667, 0.3333, 0.0635], ["N", 0.3333, 0.6667, 0.0635], ["N", 0.3333, 0.1667, 0.0635], ["N", 0.5, 0.5, 0.0635], ["N", 0.6667, 0.8333, 0.0635], ["N", 0.5, 0.0, 0.0635], ["N", 0.6667, 0.3333, 0.0635], ["N", 0.8333, 0.6667, 0.0635], ["N", 0.8333, 0.1667, 0.0635], ["Ga", 0.0, 0.5, 0.1019], ["Ga", 0.1667, 0.8333, 0.1019], ["Ga", 0.0, 0.0, 0.1019], ["Ga", 0.1667, 0.3333, 0.1019], ["Ga", 0.3333, 0.6667, 0.1019], ["Ga", 0.3333, 0.1667, 0.1019], ["Ga", 0.5, 0.5, 0.1019], ["Ga", 0.6667, 0.8333, 0.1019], ["Ga", 0.5, 0.0, 0.1019], ["Ga", 0.6667, 0.3333, 0.1019], ["Ga", 0.8333, 0.6667, 0.1019], ["Ga", 0.8333, 0.1667, 0.1019], ["N", 0.1667, 0.6667, 0.1145], ["N", 0.3333, 1.0, 0.1145], ["N", 0.1667, 0.1667, 0.1145], ["N", 0.3333, 0.5, 0.1145], ["N", 0.5, 0.8333, 0.1145], ["N", 0.5, 0.3333, 0.1145], ["N", 0.6667, 0.6667, 0.1145], ["N", 0.8333, 1.0, 0.1145], ["N", 0.6667, 0.1667, 0.1145], ["N", 0.8333, 0.5, 0.1145], ["N", 0.0, 0.8333, 0.1145], ["N", 1.0, 0.3333, 0.1145], ["Ga", 0.1667, 0.6667, 0.1529], ["Ga", 0.3333, 1.0, 0.1529], ["Ga", 0.1667, 0.1667, 0.1529], ["Ga", 0.3333, 0.5, 0.1529], ["Ga", 0.5, 0.8333, 0.1529], ["Ga", 0.5, 0.3333, 0.1529], ["Ga", 0.6667, 0.6667, 0.1529], ["Ga", 0.8333, 1.0, 0.1529], ["Ga", 0.6667, 0.1667, 0.1529], ["Ga", 0.8333, 0.5, 0.1529], ["Ga", 0.0, 0.8333, 0.1529], ["Ga", 1.0, 0.3333, 0.1529], ["N", 0.0, 0.5, 0.1654], ["N", 0.1667, 0.8333, 0.1654], ["N", 0.0, 0.0, 0.1654], ["N", 0.1667, 0.3333, 0.1654], ["N", 0.3333, 0.6667, 0.1654], ["N", 0.3333, 0.1667, 0.1654], ["N", 0.5, 0.5, 0.1654], ["N", 0.6667, 0.8333, 0.1654], ["N", 0.5, 0.0, 0.1654], ["N", 0.6667, 0.3333, 0.1654], ["N", 0.8333, 0.6667, 0.1654], ["N", 0.8333, 0.1667, 0.1654], ["Ga", 0.0, 0.5, 0.2038], ["Ga", 0.1667, 0.8333, 0.2038], ["Ga", 0.0, 0.0, 0.2038], ["Ga", 0.1667, 0.3333, 0.2038], ["Ga", 0.3333, 0.6667, 0.2038], ["Ga", 0.3333, 0.1667, 0.2038], ["Ga", 0.5, 0.5, 0.2038], ["Ga", 0.6667, 0.8333, 0.2038], ["Ga", 0.5, 0.0, 0.2038], ["Ga", 0.6667, 0.3333, 0.2038], ["Ga", 0.8333, 0.6667, 0.2038], ["Ga", 0.8333, 0.1667, 0.2038], ["N", 0.1667, 0.6667, 0.2164], ["N", 0.3333, 1.0, 0.2164], ["N", 0.1667, 0.1667, 0.2164], ["N", 0.3333, 0.5, 0.2164], ["N", 0.5, 0.8333, 0.2164], ["N", 0.5, 0.3333, 0.2164], ["N", 0.6667, 0.6667, 0.2164], ["N", 0.8333, 1.0, 0.2164], ["N", 0.6667, 0.1667, 0.2164], ["N", 0.8333, 0.5, 0.2164], ["N", 0.0, 0.8333, 0.2164], ["N", 1.0, 0.3333, 0.2164], ["H", 0.3333, 1.0, 0.2364], ["H", 0.1667, 0.1667, 0.2364], ["H", 0.3333, 0.5, 0.2364], ["H", 0.5, 0.8333, 0.2364], ["H", 0.6667, 0.6667, 0.2364], ["H", 0.6667, 0.1667, 0.2364], ["H", 0.8333, 0.5, 0.2364], ["H", 0.0, 0.8333, 0.2364], ["H", 1.0, 0.3333, 0.2364], ["Sr", 0.955, 0.0656, 0.8807], ["Sr", 0.8579, 0.1801, 0.944], ["O", 0.1387, 0.0057, 0.7038], ["O", 0.1705, 0.4176, 0.8148], ["O", 0.4974, 0.488, 0.589], ["O", 0.6643, 0.505, 0.7801], ["Sr", 0.8211, 0.6459, 0.7452], ["O", 0.25, 0.3766, 0.965], ["O", 0.1036, 0.929, 0.6387], ["O", 0.3217, 0.2777, 0.8134], ["O", 0.468, 0.2618, 0.6309], ["O", 0.9, 0.5252, 0.851], ["Sr", 0.1811, 0.8395, 0.9409], ["Sr", 0.4748, 0.0486, 0.8285], ["Sr", 0.9725, 0.7386, 0.8777], ["O", 0.0727, 0.943, 0.9097], ["O", 0.7603, 0.587, 0.9138], ["Sr", 0.3237, 0.164, 0.7348], ["Hf", 0.3495, 0.3122, 0.6077], ["Sr", 0.5559, 0.677, 0.8725], ["O", 0.7769, 0.3196, 0.9152], ["Sr", 0.5815, 0.0787, 0.6898], ["O", 0.2267, 0.9031, 0.848], ["Sr", 0.5248, 0.4961, 0.9362], ["O", 0.4357, 0.9203, 0.6537], ["O", 0.6756, 0.3873, 0.9625], ["Sr", 0.6812, 0.6614, 0.6182], ["Sr", 0.2769, 0.1514, 0.6667], ["Hf", 0.6652, 0.8064, 0.707], ["O", 0.4411, 0.7364, 0.7017], ["Sr", 0.8787, 0.0144, 0.7619], ["O", 0.1639, 0.203, 0.8576], ["Hf", 0.5037, 0.3289, 0.7938], ["Sr", 0.5853, 0.0568, 0.7577], ["O", 0.0465, 0.1282, 0.7935], ["O", 0.7051, 0.7636, 0.6716], ["O", 0.3795, 0.3716, 0.7653], ["Sr", 0.7392, 0.344, 0.627], ["O", 0.5137, 0.144, 0.8717], ["Sr", 0.4969, 0.8209, 0.6109], ["O", 0.0181, 0.5984, 0.7499], ["O", 0.9739, 0.4464, 0.9625], ["O", 0.2106, 0.5017, 0.7635], ["O", 0.1631, 0.8523, 0.587], ["Hf", 0.336, 0.7334, 0.6703], ["O", 0.2641, 0.5462, 0.8632], ["O", 0.2976, 0.1446, 0.5855], ["O", 0.5274, 0.0274, 0.5881], ["O", 0.3056, 0.6523, 0.5877], ["O", 0.4516, 0.1451, 0.7797], ["Sr", 0.9875, 0.1303, 0.7053], ["Hf", 0.3051, 0.4004, 0.8444], ["O", 0.518, 0.8654, 0.8534], ["Sr", 0.3297, 0.6766, 0.8162], ["O", 0.7294, 0.3172, 0.6763], ["O", 0.7962, 0.57, 0.6428], ["Sr", 0.8685, 0.3412, 0.8169], ["Sr", 0.3083, 0.782, 0.8783], ["Sr", 0.1763, 0.1696, 0.9383], ["O", 0.0352, 0.2624, 0.9127], ["Sr", 0.7685, 0.6249, 0.8206], ["Sr", 0.1343, 0.0362, 0.8228], ["Sr", 0.0341, 0.9759, 0.6003], ["O", 0.9502, 0.4559, 0.5887], ["Sr", 0.7301, 0.9289, 0.8239], ["O", 0.5876, 0.0168, 0.9657], ["Sr", 0.3078, 0.1348, 0.8825], ["O", 0.8199, 0.8167, 0.8565], ["Hf", 0.5206, 0.8357, 0.9392], ["Hf", 0.9297, 0.472, 0.6823], ["O", 0.8613, 0.5888, 0.7007], ["Sr", 0.3442, 0.4824, 0.7225], ["Sr", 0.3473, 0.0066, 0.6163], ["O", 0.978, 0.45, 0.6461], ["O", 0.7109, 0.9498, 0.9197], ["Sr", 0.6553, 0.0631, 0.8838], ["O", 0.8374, 0.1682, 0.8512], ["O", 0.626, 0.7619, 0.9646], ["O", 0.5439, 0.8833, 0.7912], ["O", 0.5947, 0.6357, 0.7291], ["O", 0.174, 0.3017, 0.5856], ["O", 0.998, 0.3802, 0.7086], ["Sr", 0.1874, 0.8122, 0.7222], ["O", 0.0468, 0.611, 0.9142], ["O", 0.3558, 0.6261, 0.6433], ["Sr", 0.1958, 0.5087, 0.9346], ["O", 0.2197, 0.281, 0.6364], ["O", 0.9135, 0.6834, 0.9632], ["O", 0.8583, 0.8714, 0.7221], ["O", 0.3306, 0.7229, 0.9637], ["O", 0.4066, 0.2733, 0.9206], ["O", 0.1407, 0.6791, 0.6814], ["Sr", 0.5548, 0.6563, 0.7763], ["Sr", 0.0149, 0.6649, 0.617], ["O", 0.4183, 0.0141, 0.724], ["O", 0.9637, 0.0346, 0.9649], ["Sr", 0.1507, 0.4516, 0.6174], ["O", 0.7163, 0.0092, 0.7171], ["O", 0.093, 0.2459, 0.7446], ["O", 0.2913, 0.0655, 0.9659], ["O", 0.4507, 0.6598, 0.9177], ["O", 0.46, 0.4243, 0.868], ["O", 0.861, 0.7044, 0.5882], ["Sr", 0.8417, 0.8299, 0.9365], ["Hf", 0.0167, 0.42, 0.7479], ["O", 0.8001, 0.8087, 0.7899], ["Sr", 0.0053, 0.4038, 0.8773], ["Sr", 0.656, 0.3854, 0.8726], ["Sr", 0.9513, 0.808, 0.6766], ["O", 0.3959, 0.3273, 0.6996], ["O", 0.8613, 0.2765, 0.7697], ["Sr", 0.5227, 0.1653, 0.9372], ["Sr", 0.6279, 0.4826, 0.6809], ["Hf", 0.1935, 0.3198, 0.7829], ["O", 0.702, 0.8527, 0.5893], ["Hf", 0.8573, 0.5031, 0.9352], ["O", 0.4823, 0.5819, 0.8228], ["O", 0.4126, 0.9132, 0.9188], ["O", 0.6256, 0.323, 0.8227]]}, "structure_after_r2scan": {"lattice_angstrom": [[9.567, 5.524, 0.0], [-9.567, 5.524, 0.0], [0.0, 0.0, 50.963]], "sites_fractional": [["Ga", 0.9966, 0.4993, 0.5546], ["Ga", 0.1692, 0.8315, 0.5524], ["Ga", 0.0013, 0.0017, 0.5399], ["Ga", 0.1704, 0.3343, 0.5514], ["Ga", 0.3299, 0.6645, 0.5532], ["Ga", 0.3279, 0.158, 0.5502], ["Ga", 0.4995, 0.5031, 0.5523], ["Ga", 0.6668, 0.8331, 0.5544], ["Ga", 0.5001, 0.999, 0.5534], ["Ga", 0.6678, 0.3368, 0.5449], ["Ga", 0.8345, 0.672, 0.5535], ["Ga", 0.8366, 0.1716, 0.545], ["N", 0.1618, 0.6626, 0.5388], ["N", 0.3359, 0.9978, 0.5379], ["N", 0.1689, 0.1687, 0.5359], ["N", 0.3348, 0.5004, 0.5381], ["N", 0.5022, 0.8342, 0.5394], ["N", 0.4967, 0.3312, 0.5388], ["N", 0.667, 0.6681, 0.5392], ["N", 0.8312, 0.0012, 0.5377], ["N", 0.6678, 0.1684, 0.5379], ["N", 0.8336, 0.5048, 0.5385], ["N", 0.0009, 0.8334, 0.5373], ["N", 0.0036, 0.3366, 0.5382], ["Ga", 0.1666, 0.666, 0.501], ["Ga", 0.3335, 0.9986, 0.5002], ["Ga", 0.1701, 0.1704, 0.4982], ["Ga", 0.3344, 0.5017, 0.5004], ["Ga", 0.4994, 0.8325, 0.5013], ["Ga", 0.498, 0.3339, 0.4997], ["Ga", 0.6666, 0.6668, 0.501], ["Ga", 0.8293, 0.9981, 0.4983], ["Ga", 0.6643, 0.165, 0.4988], ["Ga", 0.836, 0.503, 0.4999], ["Ga", 0.0005, 0.8292, 0.4991], ["Ga", 0.0031, 0.3367, 0.4997], ["N", 0.0, 0.5, 0.487], ["N", 0.1667, 0.8333, 0.487], ["N", 0.0, 0.0, 0.487], ["N", 0.1667, 0.3333, 0.487], ["N", 0.3333, 0.6667, 0.487], ["N", 0.3333, 0.1667, 0.487], ["N", 0.5, 0.5, 0.487], ["N", 0.6667, 0.8333, 0.487], ["N", 0.5, 0.0, 0.487], ["N", 0.6667, 0.3333, 0.487], ["N", 0.8333, 0.6667, 0.487], ["N", 0.8333, 0.1667, 0.487], ["Ga", 0.0, 0.5, 0.4486], ["Ga", 0.1667, 0.8333, 0.4486], ["Ga", 0.0, 0.0, 0.4486], ["Ga", 0.1667, 0.3333, 0.4486], ["Ga", 0.3333, 0.6667, 0.4486], ["Ga", 0.3333, 0.1667, 0.4486], ["Ga", 0.5, 0.5, 0.4486], ["Ga", 0.6667, 0.8333, 0.4486], ["Ga", 0.5, 0.0, 0.4486], ["Ga", 0.6667, 0.3333, 0.4486], ["Ga", 0.8333, 0.6667, 0.4486], ["Ga", 0.8333, 0.1667, 0.4486], ["N", 0.1667, 0.6667, 0.4361], ["N", 0.3333, 1.0, 0.4361], ["N", 0.1667, 0.1667, 0.4361], ["N", 0.3333, 0.5, 0.4361], ["N", 0.5, 0.8333, 0.4361], ["N", 0.5, 0.3333, 0.4361], ["N", 0.6667, 0.6667, 0.4361], ["N", 0.8333, 1.0, 0.4361], ["N", 0.6667, 0.1667, 0.4361], ["N", 0.8333, 0.5, 0.4361], ["N", 0.0, 0.8333, 0.4361], ["N", 1.0, 0.3333, 0.4361], ["Ga", 0.1667, 0.6667, 0.3977], ["Ga", 0.3333, 1.0, 0.3977], ["Ga", 0.1667, 0.1667, 0.3977], ["Ga", 0.3333, 0.5, 0.3977], ["Ga", 0.5, 0.8333, 0.3977], ["Ga", 0.5, 0.3333, 0.3977], ["Ga", 0.6667, 0.6667, 0.3977], ["Ga", 0.8333, 1.0, 0.3977], ["Ga", 0.6667, 0.1667, 0.3977], ["Ga", 0.8333, 0.5, 0.3977], ["Ga", 0.0, 0.8333, 0.3977], ["Ga", 1.0, 0.3333, 0.3977], ["N", 0.0, 0.5, 0.3851], ["N", 0.1667, 0.8333, 0.3851], ["N", 0.0, 0.0, 0.3851], ["N", 0.1667, 0.3333, 0.3851], ["N", 0.3333, 0.6667, 0.3851], ["N", 0.3333, 0.1667, 0.3851], ["N", 0.5, 0.5, 0.3851], ["N", 0.6667, 0.8333, 0.3851], ["N", 0.5, 0.0, 0.3851], ["N", 0.6667, 0.3333, 0.3851], ["N", 0.8333, 0.6667, 0.3851], ["N", 0.8333, 0.1667, 0.3851], ["Ga", 0.0, 0.5, 0.3467], ["Ga", 0.1667, 0.8333, 0.3467], ["Ga", 0.0, 0.0, 0.3467], ["Ga", 0.1667, 0.3333, 0.3467], ["Ga", 0.3333, 0.6667, 0.3467], ["Ga", 0.3333, 0.1667, 0.3467], ["Ga", 0.5, 0.5, 0.3467], ["Ga", 0.6667, 0.8333, 0.3467], ["Ga", 0.5, 0.0, 0.3467], ["Ga", 0.6667, 0.3333, 0.3467], ["Ga", 0.8333, 0.6667, 0.3467], ["Ga", 0.8333, 0.1667, 0.3467], ["N", 0.1667, 0.6667, 0.3341], ["N", 0.3333, 1.0, 0.3341], ["N", 0.1667, 0.1667, 0.3341], ["N", 0.3333, 0.5, 0.3341], ["N", 0.5, 0.8333, 0.3341], ["N", 0.5, 0.3333, 0.3341], ["N", 0.6667, 0.6667, 0.3341], ["N", 0.8333, 1.0, 0.3341], ["N", 0.6667, 0.1667, 0.3341], ["N", 0.8333, 0.5, 0.3341], ["N", 0.0, 0.8333, 0.3341], ["N", 1.0, 0.3333, 0.3341], ["H", 0.3333, 1.0, 0.3141], ["H", 0.1667, 0.1667, 0.3141], ["H", 0.3333, 0.5, 0.3141], ["H", 0.5, 0.8333, 0.3141], ["H", 0.6667, 0.6667, 0.3141], ["H", 0.6667, 0.1667, 0.3141], ["H", 0.8333, 0.5, 0.3141], ["H", 0.0, 0.8333, 0.3141], ["H", 1.0, 0.3333, 0.3141], ["Ga", 0.9941, 0.4938, 0.9969], ["Ga", 0.174, 0.8545, 0.001], ["Ga", 0.9896, 0.0003, 0.9985], ["Ga", 0.1794, 0.337, 0.9982], ["Ga", 0.3292, 0.675, 0.9981], ["Ga", 0.3175, 0.1431, 0.9998], ["Ga", 0.4982, 0.5014, 0.0056], ["Ga", 0.6572, 0.821, 0.9988], ["Ga", 0.5118, 0.9992, 0.999], ["Ga", 0.6663, 0.3399, 0.997], ["Ga", 0.8464, 0.6658, 0.9976], ["Ga", 0.8353, 0.166, 0.0082], ["N", 0.1579, 0.6702, 0.0106], ["N", 0.3498, 0.0014, 0.0148], ["N", 0.1627, 0.1636, 0.0122], ["N", 0.3348, 0.5095, 0.013], ["N", 0.4988, 0.8299, 0.0131], ["N", 0.4896, 0.3252, 0.0104], ["N", 0.6744, 0.6621, 0.0123], ["N", 0.8208, 0.9914, 0.0139], ["N", 0.6704, 0.1752, 0.0122], ["N", 0.8327, 0.4968, 0.0122], ["N", 0.999, 0.8389, 0.0124], ["N", 0.0081, 0.334, 0.012], ["Ga", 0.1651, 0.6672, 0.0496], ["Ga", 0.3355, 0.9997, 0.0518], ["Ga", 0.1657, 0.1662, 0.0503], ["Ga", 0.3322, 0.502, 0.0512], ["Ga", 0.4996, 0.8328, 0.0506], ["Ga", 0.4985, 0.3302, 0.0504], ["Ga", 0.67, 0.6679, 0.0509], ["Ga", 0.8318, 0.9965, 0.0518], ["Ga", 0.6642, 0.1676, 0.051], ["Ga", 0.8335, 0.4999, 0.05], ["Ga", 0.9994, 0.8338, 0.0505], ["Ga", 0.0038, 0.3365, 0.051], ["N", 0.0, 0.5, 0.0635], ["N", 0.1667, 0.8333, 0.0635], ["N", 0.0, 0.0, 0.0635], ["N", 0.1667, 0.3333, 0.0635], ["N", 0.3333, 0.6667, 0.0635], ["N", 0.3333, 0.1667, 0.0635], ["N", 0.5, 0.5, 0.0635], ["N", 0.6667, 0.8333, 0.0635], ["N", 0.5, 0.0, 0.0635], ["N", 0.6667, 0.3333, 0.0635], ["N", 0.8333, 0.6667, 0.0635], ["N", 0.8333, 0.1667, 0.0635], ["Ga", 0.0, 0.5, 0.1019], ["Ga", 0.1667, 0.8333, 0.1019], ["Ga", 0.0, 0.0, 0.1019], ["Ga", 0.1667, 0.3333, 0.1019], ["Ga", 0.3333, 0.6667, 0.1019], ["Ga", 0.3333, 0.1667, 0.1019], ["Ga", 0.5, 0.5, 0.1019], ["Ga", 0.6667, 0.8333, 0.1019], ["Ga", 0.5, 0.0, 0.1019], ["Ga", 0.6667, 0.3333, 0.1019], ["Ga", 0.8333, 0.6667, 0.1019], ["Ga", 0.8333, 0.1667, 0.1019], ["N", 0.1667, 0.6667, 0.1145], ["N", 0.3333, 1.0, 0.1145], ["N", 0.1667, 0.1667, 0.1145], ["N", 0.3333, 0.5, 0.1145], ["N", 0.5, 0.8333, 0.1145], ["N", 0.5, 0.3333, 0.1145], ["N", 0.6667, 0.6667, 0.1145], ["N", 0.8333, 1.0, 0.1145], ["N", 0.6667, 0.1667, 0.1145], ["N", 0.8333, 0.5, 0.1145], ["N", 0.0, 0.8333, 0.1145], ["N", 1.0, 0.3333, 0.1145], ["Ga", 0.1667, 0.6667, 0.1529], ["Ga", 0.3333, 1.0, 0.1529], ["Ga", 0.1667, 0.1667, 0.1529], ["Ga", 0.3333, 0.5, 0.1529], ["Ga", 0.5, 0.8333, 0.1529], ["Ga", 0.5, 0.3333, 0.1529], ["Ga", 0.6667, 0.6667, 0.1529], ["Ga", 0.8333, 1.0, 0.1529], ["Ga", 0.6667, 0.1667, 0.1529], ["Ga", 0.8333, 0.5, 0.1529], ["Ga", 0.0, 0.8333, 0.1529], ["Ga", 1.0, 0.3333, 0.1529], ["N", 0.0, 0.5, 0.1654], ["N", 0.1667, 0.8333, 0.1654], ["N", 0.0, 0.0, 0.1654], ["N", 0.1667, 0.3333, 0.1654], ["N", 0.3333, 0.6667, 0.1654], ["N", 0.3333, 0.1667, 0.1654], ["N", 0.5, 0.5, 0.1654], ["N", 0.6667, 0.8333, 0.1654], ["N", 0.5, 0.0, 0.1654], ["N", 0.6667, 0.3333, 0.1654], ["N", 0.8333, 0.6667, 0.1654], ["N", 0.8333, 0.1667, 0.1654], ["Ga", 0.0, 0.5, 0.2038], ["Ga", 0.1667, 0.8333, 0.2038], ["Ga", 0.0, 0.0, 0.2038], ["Ga", 0.1667, 0.3333, 0.2038], ["Ga", 0.3333, 0.6667, 0.2038], ["Ga", 0.3333, 0.1667, 0.2038], ["Ga", 0.5, 0.5, 0.2038], ["Ga", 0.6667, 0.8333, 0.2038], ["Ga", 0.5, 0.0, 0.2038], ["Ga", 0.6667, 0.3333, 0.2038], ["Ga", 0.8333, 0.6667, 0.2038], ["Ga", 0.8333, 0.1667, 0.2038], ["N", 0.1667, 0.6667, 0.2164], ["N", 0.3333, 1.0, 0.2164], ["N", 0.1667, 0.1667, 0.2164], ["N", 0.3333, 0.5, 0.2164], ["N", 0.5, 0.8333, 0.2164], ["N", 0.5, 0.3333, 0.2164], ["N", 0.6667, 0.6667, 0.2164], ["N", 0.8333, 1.0, 0.2164], ["N", 0.6667, 0.1667, 0.2164], ["N", 0.8333, 0.5, 0.2164], ["N", 0.0, 0.8333, 0.2164], ["N", 1.0, 0.3333, 0.2164], ["H", 0.3333, 1.0, 0.2364], ["H", 0.1667, 0.1667, 0.2364], ["H", 0.3333, 0.5, 0.2364], ["H", 0.5, 0.8333, 0.2364], ["H", 0.6667, 0.6667, 0.2364], ["H", 0.6667, 0.1667, 0.2364], ["H", 0.8333, 0.5, 0.2364], ["H", 0.0, 0.8333, 0.2364], ["H", 1.0, 0.3333, 0.2364], ["Sr", 0.923, 0.0427, 0.8804], ["Sr", 0.832, 0.1599, 0.9439], ["O", 0.1007, 0.0306, 0.6998], ["O", 0.1359, 0.3797, 0.8142], ["O", 0.4998, 0.4869, 0.5883], ["O", 0.645, 0.4907, 0.7812], ["Sr", 0.8011, 0.6486, 0.7481], ["O", 0.2414, 0.362, 0.9646], ["O", 0.0961, 0.9336, 0.6373], ["O", 0.3029, 0.2603, 0.8133], ["O", 0.4654, 0.2612, 0.6292], ["O", 0.8688, 0.5079, 0.8508], ["Sr", 0.1529, 0.815, 0.9385], ["Sr", 0.4373, 0.0287, 0.8294], ["Sr", 0.9384, 0.7195, 0.8774], ["O", 0.0431, 0.9245, 0.9096], ["O", 0.7352, 0.5659, 0.9142], ["Sr", 0.2816, 0.1491, 0.7349], ["Hf", 0.3484, 0.3146, 0.6069], ["Sr", 0.5126, 0.6484, 0.8726], ["O", 0.7606, 0.3049, 0.9142], ["Sr", 0.5612, 0.1016, 0.6924], ["O", 0.1908, 0.8922, 0.8486], ["Sr", 0.4935, 0.4648, 0.9357], ["O", 0.4388, 0.9429, 0.6556], ["O", 0.6581, 0.3658, 0.9616], ["Sr", 0.6759, 0.6608, 0.6182], ["Sr", 0.267, 0.1592, 0.6666], ["Hf", 0.645, 0.8072, 0.7076], ["O", 0.4234, 0.7301, 0.7031], ["Sr", 0.851, 0.0103, 0.7636], ["O", 0.1284, 0.18, 0.8562], ["Hf", 0.4817, 0.3085, 0.7929], ["Sr", 0.5018, 0.984, 0.7549], ["O", 0.074, 0.0992, 0.7806], ["O", 0.6913, 0.7768, 0.6717], ["O", 0.3685, 0.3646, 0.7649], ["Sr", 0.7291, 0.3473, 0.6299], ["O", 0.4838, 0.1241, 0.8748], ["Sr", 0.5009, 0.8313, 0.6135], ["O", 0.0072, 0.604, 0.754], ["O", 0.9594, 0.4367, 0.9624], ["O", 0.2181, 0.5147, 0.7662], ["O", 0.1601, 0.8462, 0.587], ["Hf", 0.3279, 0.7572, 0.6728], ["O", 0.2283, 0.5206, 0.8628], ["O", 0.2883, 0.1409, 0.5852], ["O", 0.5239, 0.0279, 0.5881], ["O", 0.3217, 0.6568, 0.5879], ["O", 0.431, 0.1282, 0.7774], ["Sr", 0.9582, 0.1371, 0.7063], ["Hf", 0.2732, 0.3768, 0.8436], ["O", 0.4756, 0.8427, 0.8535], ["Sr", 0.2828, 0.6428, 0.813], ["O", 0.725, 0.3358, 0.6785], ["O", 0.7941, 0.5812, 0.6445], ["Sr", 0.8374, 0.323, 0.8169], ["Sr", 0.2667, 0.7575, 0.877], ["Sr", 0.1431, 0.1427, 0.9395], ["O", 0.0147, 0.2419, 0.9133], ["Sr", 0.7381, 0.6116, 0.8211], ["Sr", 0.099, 0.0172, 0.8209], ["Sr", 0.0249, 0.9663, 0.5985], ["O", 0.9529, 0.4603, 0.5885], ["Sr", 0.6733, 0.8908, 0.8248], ["O", 0.5624, 0.0036, 0.9647], ["Sr", 0.2745, 0.1185, 0.8823], ["O", 0.7792, 0.7936, 0.8577], ["Hf", 0.4956, 0.8147, 0.9392], ["Hf", 0.9273, 0.4897, 0.6828], ["O", 0.8697, 0.6149, 0.7027], ["Sr", 0.3301, 0.4747, 0.7205], ["Sr", 0.3421, 0.0081, 0.6167], ["O", 0.9689, 0.4498, 0.6469], ["O", 0.6869, 0.9347, 0.9198], ["Sr", 0.6201, 0.0301, 0.8828], ["O", 0.801, 0.14, 0.8504], ["O", 0.6067, 0.7501, 0.9655], ["O", 0.4932, 0.8473, 0.7916], ["O", 0.5812, 0.6283, 0.7274], ["O", 0.1725, 0.3061, 0.5858], ["O", 0.9964, 0.4064, 0.7098], ["Sr", 0.1228, 0.7968, 0.7214], ["O", 0.0224, 0.5921, 0.9129], ["O", 0.3362, 0.651, 0.6445], ["Sr", 0.1751, 0.4887, 0.9339], ["O", 0.2398, 0.3116, 0.6368], ["O", 0.8958, 0.6697, 0.9627], ["O", 0.8341, 0.8763, 0.7248], ["O", 0.3123, 0.7043, 0.9633], ["O", 0.3713, 0.2332, 0.9238], ["O", 0.1269, 0.6955, 0.6795], ["Sr", 0.5199, 0.6328, 0.7758], ["Sr", 0.0114, 0.6655, 0.6188], ["O", 0.3582, 0.9844, 0.7202], ["O", 0.9355, 0.017, 0.9656], ["Sr", 0.1516, 0.4602, 0.6187], ["O", 0.6779, 0.0033, 0.7187], ["O", 0.0976, 0.2746, 0.7416], ["O", 0.2201, 0.9966, 0.9726], ["O", 0.4306, 0.6374, 0.9186], ["O", 0.4222, 0.3964, 0.8695], ["O", 0.8565, 0.7018, 0.5882], ["Sr", 0.8132, 0.8087, 0.9363], ["Hf", 0.0231, 0.4339, 0.7498], ["O", 0.7707, 0.8018, 0.7908], ["Sr", 0.9728, 0.3811, 0.8779], ["Sr", 0.6272, 0.3652, 0.8713], ["Sr", 0.9339, 0.8215, 0.6746], ["O", 0.3977, 0.3198, 0.7005], ["O", 0.8851, 0.2819, 0.772], ["Sr", 0.514, 0.1451, 0.9323], ["Sr", 0.6252, 0.4949, 0.6849], ["Hf", 0.1808, 0.3075, 0.7805], ["O", 0.702, 0.8565, 0.5892], ["Hf", 0.8359, 0.486, 0.9349], ["O", 0.4511, 0.5643, 0.8234], ["O", 0.386, 0.8855, 0.9178], ["O", 0.593, 0.2942, 0.8231]]}, "definitions": "The barrier for holes is the channel's valence edge less the insulator's, and that for electrons is the insulator's conduction edge less the channel's. By our own rule, the glass's valence edge passes over one filled level for every 20 anions, which in oxides usually puts it 0.2 to 0.7 eV under the highest, and with nitrogen can put it further. Its conduction edge passes over up to as many empty levels that are spread over fewer than ten atoms.", "run_times": ["r²SCAN and HSE06 on the channel's crystal (4 atoms): 11 s on 16 vCPUs (Intel Xeon).", "melt, quench and vibrations of the glass with PET-MAD, 6 runs (99 atoms): 2,639 to 2,759 s each on 4 vCPUs (AMD EPYC).", "r²SCAN relaxation of the glass in the DFT code, 6 runs (99 atoms): 403 to 711 s each on 16 vCPUs (AMD EPYC).", "levels of the glass in the DFT code, once with HSE06 and twice with dielectric-dependent PBE0, 6 runs (99 atoms): 349 to 619 s each on 16 vCPUs (AMD EPYC).", "melt and quench of the insulator on the channel with PET-MAD, 10 runs (287 atoms): 746 to 2,207 s each on 16 vCPUs (AMD EPYC, Intel Xeon).", "r²SCAN relaxation of the stack in the DFT code, 10 runs (377 atoms): 591 to 1,157 s each on 16 vCPUs (AMD EPYC, Intel Xeon)."]}